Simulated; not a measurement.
{"formula": "Ba3ZnW2O9", "space_group": "C2", "property": "altermagnetism and spin splitting", "method": {"name": "r²SCAN+U (U = 3 eV on W)", "program": "dft", "known_error": "Its classing of a given order agreed with a second analysis for all 137 antiferromagnets in our tests, so it is as sure as the calculated order and structure."}, "notes": ["These values belong to the calculated collinear order, which may well not be the real one, and another order would have others.", "The values leave out spin–orbit coupling.", "The remaining notes are on the crystal's structure and ground state.", "The gap in r²SCAN+U may be too narrow, but a U on Mo or W can also open a gap in a crystal that is really a metal.", "The magnetic orders were compared without spin–orbit coupling, which is strong on W, and can change which is lowest.", "r²SCAN+U can choose the wrong magnetic order, or give one to a crystal that really has none.", "A U can give moments to a compound with one d electron that really has none, as it does the metal SrVO₃, and VO₂, whose ions really pair.", "With a U, an order of the d orbitals can distort a crystal far more than it really does."], "caution": "The crystal's structure or ground state is in some doubt; see the notes after the results.", "structure": {"cell": {"a": 10.057, "b": 5.728, "c": 7.068, "beta": 90.81}, "sites": [["Ba", "2a", 0, 0, 0], ["Ba", "4c", 0.1667, 0.5058, 0.3411], ["Zn", "2b", 0, 0.9978, 0.5], ["W", "4c", 0.166, 0.5041, 0.8288], ["O", "2a", 0, 0.503, 0], ["O", "4c", 0.0869, 0.7494, 0.676], ["O", "4c", 0.0879, 0.2665, 0.6823], ["O", "4c", 0.1724, 0.0101, 0.3259], ["O", "4c", 0.2471, 0.7336, 0.0018]], "relaxed_in": "r²SCAN+U (U = 3 eV on W)", "starting_structure": "a calculated one from the Alexandria database"}, "values": {"is_altermagnet": false, "largest_spin_moment_within_a_sphere_μB": 0.39, "best_other_order_less_best_altermagnet_meV_per_magnetic_atom": -28}, "ground_state": {"method": "r²SCAN+U", "program": "dft", "energy_above_hull_meV_per_atom": 46, "magnetic_order": "antiferromagnetic"}, "notes_on_the_results": {"notes": ["In the calculated order, spins are parallel out to 4.10 Å, and opposed in all of the W–W pairs at 4.15 Å and in all at 5.68 Å. The real crystal's pattern can be another.", "It isn't an altermagnet, since a translation takes one spin's atoms to the other's, which makes the two spins' bands the same at every k-point. Of the orders that were searched, the best altermagnet lies 28 meV per W higher. That compares the best order of each sort on the structure and k-points of the search's rougher runs, and so leaves out what each gains by relaxing.", "The remaining notes are on the crystal's structure and ground state.", "The crystal's relaxation began in space group P-3m1 with 15 atoms in the primitive cell, and didn't keep that symmetry.", "The lowest calculated mixture of competing phases rests on the fitted energy of W, with which that metal's compounds are usually off by 0.1 eV for each of its atoms, and seldom by over 0.3. Alloys and other metal-rich compounds of W are left out in r²SCAN+U, and one of them might lower the mixture."]}}